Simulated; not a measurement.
{"formula": "Ca3Ir(CN)3", "space_group": "P6_3/m", "property": "surface energy and band edges", "of": {"face": "(0 0 0 1)", "termination": "Ca3IrC3N3, with Ca3IrC3N3 at 2.53 Å beneath it as cut"}, "method": {"name": "r²SCAN on a slab, with HSE06 for the band edges that are marked so", "program": "dft", "known_error": "In our tests on ten faces, ionisation energies were on average 0.4 eV off in HSE06 and 0.8 in r²SCAN, and up to 1.1 and 1.7 too low (MgO), and seven faces' affinities 0.3 and 0.4 eV off on average, and up to 0.9 and 1.2; the surface energy is untested."}, "notes": ["The band edges are the crystal's own, and leave out the face's states in the gap.", "The cut breaks 9.4 Ca–C (2.61 Å) and 9.4 Ca–N (2.61 Å) bonds per nm², for the two new faces together.", "The slab is bare and stoichiometric. A learned potential (PET-OMat) chose its cut and starting positions, from which r²SCAN relaxed it, with its middle held. A reconstruction may have been missed.", "The values leave out spin–orbit coupling."], "structure": {"cell": {"a": 8.564, "c": 5.067}, "sites": [["Ca", "6h", 0.3566, 0.0626, 0.25], ["Ir", "2c", "1/3", "2/3", 0.25], ["C", "6h", 0.1353, 0.7044, 0.25], ["N", "6h", 0.0185, 0.748, 0.25]], "relaxed_in": "r²SCAN", "starting_structure": "a guess, made by putting other elements into a known structure and scaling its cell", "slab": {"atoms": 80, "thickness_A": 20.3, "surface_cell": {"a": 8.56, "b": 8.56, "gamma": 120.0}}}, "values": {"surface_energy_J_per_m2": 0.69, "ionisation_energy_eV": 3.31, "electron_affinity_eV": 2.36, "ionisation_energy_hse06_eV": 3.48, "electron_affinity_hse06_eV": 2.05, "gap_at_face_eV": 0.46, "filled_surface_states_above_valence_top_eV": 0.49, "tensile_surface_stress_averaged_over_directions_N_per_m": 0.9, "outer_atoms_move_out_from_slab_middle_A": {"Ca": -0.13, "Ir": -0.08, "C": 0.1, "N": 0.04}}, "ground_state": {"method": "r²SCAN", "program": "dft", "energy_above_hull_meV_per_atom": 13, "magnetic_order": "none"}, "notes_on_the_results": {"notes": ["The band edges in HSE06 rest on its gap for the crystal, of 1.43 eV. In our tests on eight semiconductors of Ru or Ir, HSE06's gaps were 0.3 eV wider than measured on average, and r²SCAN's were the nearer in six.", "The remaining notes are on the crystal's structure and ground state.", "At its size, the gap in r²SCAN is typically 20 to 40% too narrow, by our tests, and can be under half the real one."]}, "run_times": {"this_property": ["The learned potential PET-OMat, first guess at the structure, which DFT may not use (20 atoms): 10 s on 4 vCPUs (AMD EPYC).", "The learned potential PET-OMat, screening and relaxations of candidate slabs, 4 runs: from 2.5 min (at most 128 atoms, 1 face) to 13 min (at most 128 atoms, 13 faces) on 16 vCPUs (AMD EPYC), summing to 25 min.", "r²SCAN relaxation in a fixed cell, 6 runs (cell with vacuum): from 15 s (80 atoms, 9 k-points, 4 steps) to 63 s (100 atoms, 10 k-points, 5 steps) on 16 vCPUs (AMD EPYC), summing to 3.0 min.", "r²SCAN single point, 7 runs (cell with vacuum): from 14 s (60 atoms, 16 k-points) to 49 s (100 atoms, 12 k-points) on 16 vCPUs (AMD EPYC), summing to 3.5 min.", "r²SCAN single point, 5 runs: from 19 s (20 atoms, 112 k-points) to 42 s (40 atoms, 8 k-points, cell with vacuum) on 4 vCPUs, summing to 2.5 min.", "r²SCAN single point with band energies, 3 runs (cell with vacuum): from 35 s (80 atoms, 16 k-points, bands at 8 k-points) to 2.4 min (100 atoms, 12 k-points, bands at 18 k-points) on 16 vCPUs (AMD EPYC), summing to 4.0 min.", "r²SCAN single point with band energies (20 atoms, 96 k-points, bands at 1 k-point): 14 s on 4 vCPUs (Intel Xeon).", "HSE06 single point with band energies (20 atoms, 96 k-points, bands at 1 k-point): 37 s on 16 vCPUs (AMD EPYC).", "HSE06 single point (20 atoms, 96 k-points): 1.8 min on 16 vCPUs (AMD EPYC).", "HSE06 single point with band energies (20 atoms, 96 k-points, bands at 1 k-point): 55 s on 16 vCPUs (AMD EPYC).", "HSE06 single point, 3 runs (cell with vacuum): from 51 s (60 atoms, 4 k-points) to 2.7 min (60 atoms, 8 k-points) on 16 vCPUs (AMD EPYC), summing to 4.5 min.", "Together these used 12 vCPU-hours.", "These runs were for 3 cuts of its faces together."]}}